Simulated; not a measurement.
{"formula": "RbCrP2Se7", "space_group": "C2", "property": "refractive index and optical absorption", "method": {"name": "r²SCAN+rVV10 by independent particles, moved to HSE06's gap, without excitons, local fields, phonons or spin–orbit coupling", "program": "dft", "known_error": "We have no test on magnets, and in our tests on 54 other crystals with direct gaps over 1.2 eV, it missed the refractive index measured below the gap by 3% on average."}, "notes": ["In a magnet one shift for all transitions is crude, and those within an ion's own shell, which colour many such crystals, are missing.", "HSE06 can open a false gap in a magnetic chalcogenide, pnictide or intermetallic compound of V, Cr, Fe, Co or Ni that is really a metal, or make a real gap far too wide: in one of our tests three times the measured one.", "The onsets share the error of HSE06's gap. In our tests on 44 magnetic insulators of 3d metals, HSE06 missed the measured gap, mostly an edge of absorption, by 0.7 eV on average, and was usually too wide.", "The remaining notes are on the crystal's structure and ground state.", "Without a U, the gap in r²SCAN+rVV10 of a compound with moments on an open d shell can be several times too narrow.", "r²SCAN+rVV10 can choose the wrong magnetic order, or give one to a crystal that really has none."], "values": {"refractive_index_at_long_wavelengths": 2.53, "electronic_permittivity": 6.39, "refractive_index_at_589_nm": 2.82, "refractive_index_at_589_nm_by_polarisation": {"nearly perpendicular to the ab plane": 2.6, "along b": 2.87, "at 3° from a": 2.98}, "birefringence_at_long_wavelengths": 0.23, "birefringence_at_589_nm": 0.381, "abbe_number": null, "onset_of_direct_absorption_at_1_per_μm_eV": 2.47, "onset_above_band_gap_eV": 0.12, "onset_of_direct_absorption_at_10_per_μm_eV": 2.71, "direct_absorption_at_589_nm_per_μm": 0, "efficiency_of_an_ideal_solar_cell_0.5_μm_thick_by_direct_absorption_percent": 12.8}, "structure": {"cell": {"a": 9.077, "b": 10.104, "c": 6.674, "beta": 97.85}, "sites": [["Rb", "2a", 0, 0, 0], ["Cr", "2b", 0, 0.5875, 0.5], ["P", "4c", 0.2021, 0.2398, 0.5774], ["Se", "2b", 0, 0.1027, 0.5], ["Se", "4c", 0.1453, 0.4181, 0.7333], ["Se", "4c", 0.1558, 0.6111, 0.2146], ["Se", "4c", 0.1786, 0.7582, 0.6843]], "relaxed_in": "r²SCAN+rVV10", "starting_structure": "a calculated one from the Open Quantum Materials Database"}, "ground_state": {"method": "r²SCAN+rVV10", "program": "dft", "energy_above_hull_meV_per_atom": 0, "magnetic_order": "antiferromagnetic"}, "notes_on_the_results": {"notes": ["Every transition is moved up by 0.70 eV, which makes the least direct gap 2.39 eV, as in HSE06. The band gap in HSE06 is 2.34 eV, and without phonons nothing is absorbed between the two.", "The transition across r²SCAN+rVV10's least direct gap is weak: its Kane energy 2|p|²/m is 0.31 eV, as a mean over polarisations. The first transition at that point whose mean Kane energy is 1 eV or more lies 0.32 eV higher.", "Some polarisation reaches 1 per μm at 2.42 eV, and at 2.59 eV all of them do, a spread of 0.17 eV. The first polarisation lies nearly perpendicular to the bc plane and the last at 20° from c, 76° apart.", "Up to 9 eV, the mean ε₂, smoothed by 0.1 eV, has a peak of 7.1 at 4.4 eV.", "The mean index rises by 0.4755 from 656 to 486 nm, for an Abbe number of 3.8, which doesn't count, since the crystal absorbs at or near those wavelengths.", "Sunlight (AM1.5G) offers 8.3 mA/cm² above the band gap of 2.34 eV, of which a film 500 nm thick on a mirror, with no reflection at its front, absorbs 6.8. With only the radiative loss of a perfect absorber with that gap, a film's efficiency would be 12.8%."]}, "run_times": {"this_property": ["HSE06 single point with band energies (22 atoms, 12 k-points, bands at 10 k-points, spin-polarised): 2.0 min on 16 vCPUs (AMD EPYC).", "r²SCAN+rVV10 single point with independent-particle optics (22 atoms, 64 k-points, 263 bands, k·p interpolation between the k-points, spin-polarised): 1.8 min on 16 vCPUs (AMD EPYC).", "r²SCAN+rVV10 single point with independent-particle optics (22 atoms, 64 k-points, 1 k-point for the optics, 50 empty bands, spin-polarised): 1.8 min on 16 vCPUs (AMD EPYC).", "Together these used 88 vCPU-minutes."]}}